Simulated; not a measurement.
{"subject": "Diffusion of Na along the Σ7 (21-30)[0001] symmetric tilt boundary of Ru (hcp)", "series": ["Solutes and the host's own atoms diffusing along the Σ7 (21-30)[0001] symmetric tilt boundary of Ru (hcp), in which the moving element changes", "Diffusion of Na along grain boundaries of Ru (hcp), in which the boundary changes", "Diffusion of Na along the Σ7 (21-30)[0001] symmetric tilt boundary of metals, in which the host changes"], "method": "Plane-wave PAW r²SCAN, at a cutoff of 450 eV, with no spin–orbit coupling, zero-point energy, tunnelling or entropy. The periodic cell has 108 sites and one defect, 8.3 Å from its images. Its size is fixed, as are the atoms at its second boundary, 12.2 Å away. The perfect crystal's cell has 96 sites, and meshes that are about as dense. A learned potential proposed the defect's forms and the hops between them, some of several atoms at once, within about 4.5 Å of the boundary. An optimiser of ours then relaxed on r²SCAN's forces the forms that might be lowest, and the forms and saddles of the lowest routes, aiming at 0.03 eV/Å, on 6 k-points and with a Gaussian smearing of 0.25 eV. Those runs had no spin. It passed by those of the host's hops that the potential, corrected by the case's DFT results, put about 0.3 eV or more under their route's top. Hops in which atoms pass from site to site in a ring round the cell were left out. Each relaxed hop was traced from end to end, in steps that move no atom by more than about 1 Å, so a short one may have no points but its ends and its top. No frequencies were calculated. Each energy is a single point on 39 k-points, with a search for lower electronic states, extrapolated from a smearing of 0.15 eV. There the program solves a few k-points and interpolates to the rest, and the search's trials take a coarser mesh. The other methods are such single points on r²SCAN's deciding structures, on 39 k-points, scaled to their own volume of Ru: PBEsol (360 eV, lengths × 0.9954) and RPBE (360 eV, lengths × 1.0116). Lengths, charges and moments are r²SCAN's. A route is a chain of hops that carries Na on without end, at least partly along the named direction, and its migration barrier is its highest point over that defect's lowest form. A guest and its vacancy or extra atom travel together, within about half the cell's width, so routes on which they part are left out. Each activation energy counts from the lowest state in its own cell, so where the boundary binds the mover it can have a higher one than the crystal and still carry more. An activation energy adds the cost of forming that defect from the lowest state of Na in the same cell, with the host's atoms taken from or given to the perfect crystal.", "known_errors": "In random cases without a gap, a second search, twice as hard and on another potential, changed the easiest direction's value by 0.03 eV on average (2% of the mean value), and by over 0.1 eV in 4 of 32, and the other direction's by 0.02 eV on average (1% of the mean value), and by over 0.1 eV in 3 of 32. In tests, mostly of metals' grain boundaries, a new search in a cell of about twice the area changed the easiest direction's value by 0.15 eV on average (8% of the mean value), and by over 0.1 eV in 7 of 12, and the other direction's by 0.13 eV on average (6% of the mean value), and by over 0.1 eV in 3 of 11. One ordered boundary or interface at 0 K isn't a real one, which is more disordered and has many routes.", "lab_check": "This sort missed its lab check, of activation energies in metals. Differences between guests in one metal were off by 0.41 eV, or 148% of their measured size. Differences between metals' self-diffusion were off by 0.50 eV, or 54% of their measured size. Most guests' measurements are of the triple product, which includes segregation, and were compared with the route's top over the guest in the perfect crystal. The median of three of our higher-energy boundaries stood for a polycrystal. Each was taken in its easiest direction, though a real polycrystal needs the harder ones too.", "clean_boundary": {"method": "r²SCAN", "crystal": "hcp", "sigma": 7, "disorientation_deg": 21.79, "energy_J_m2": 1.841, "excess_volume_A": 0.29, "work_of_separation_J_m2": 5.22, "roomiest_hole_radius_A": 2.02, "roomiest_hole_radius_in_the_bulk_A": 1.89, "repeat_in_coincidence_cells": 1, "found_by": "A search of 1,330 trials on interatomic potentials, ranked by the learned PET-MAD, varied the grains' slide, the boundary's number of atoms and its repeat, at the crystal's composition. r²SCAN relaxed the lowest candidates, and this is the lowest of those that ended soundly, or the simplest that ties with it."}, "doubts": ["Some of these results are doubtful; see the notes after them."], "in_the_perfect_crystal": [{"defect": "Na on a site", "searched": {"PET-MAD": {"starts": 5, "forms": 1}, "r²SCAN": {"forms": 1}}, "forms": [{"form": "A", "Na": {"neighbours_A": {"Ru": [2.7, 2.7, 2.7, 2.7, 2.7, 2.7, 2.75, 2.75, 2.75, 2.75, 2.75, 2.75]}, "next_atom_beyond_those_A": 3.76, "Voronoi_volume_A3": 14.3, "from_the_nearest_Ru_site_A": 0.0, "Bader_charge_e": 0.73}, "over_the_lowest_form_eV": {"r²SCAN": 0.0}}], "lowest_form_over_the_lowest_state_of_Na_here_eV": {"r²SCAN": 0.0, "PBEsol": 0.0, "RPBE": 0.0}}, {"defect": "Na in place of Ru, with one Ru vacancy", "searched": {"PET-MAD": {"starts": 40, "forms": 9, "paths": 30}, "r²SCAN": {"forms": 4, "paths": 3, "further_tops_looked_at": 2}}, "forms": [{"form": "A", "Na": {"neighbours_A": {"Ru": [2.62, 2.63, 2.65, 2.65, 2.76, 2.76, 2.78, 2.87, 2.88, 2.88, 2.88]}, "next_atom_beyond_those_A": 3.57, "Voronoi_volume_A3": 16.2, "from_the_nearest_Ru_site_A": 0.27, "Bader_charge_e": 0.74}, "emptiest_Ru_site_before_it_was_emptied": {"neighbours_A": {"Ru": [2.64, 2.64, 2.64, 2.64, 2.64, 2.64, 2.7, 2.7, 2.7, 2.7, 2.7, 2.7]}, "next_atom_beyond_those_A": 3.78, "Voronoi_volume_A3": 13.5}, "nearest_atom_to_that_site_now_A": 2.37, "Na_to_that_A": 2.37, "over_the_lowest_form_eV": {"r²SCAN": 0.0}}, {"form": "B", "Na": {"neighbours_A": {"Ru": [2.63, 2.64, 2.68, 2.69, 2.7, 2.7, 2.8, 2.8, 2.85, 2.85, 2.98]}, "next_atom_beyond_those_A": 3.57, "Voronoi_volume_A3": 16.1, "from_the_nearest_Ru_site_A": 0.24, "Bader_charge_e": 0.73}, "emptiest_Ru_site_before_it_was_emptied": {"neighbours_A": {"Ru": [2.64, 2.64, 2.64, 2.64, 2.64, 2.64, 2.7, 2.7, 2.7, 2.7, 2.7, 2.7]}, "next_atom_beyond_those_A": 3.78, "Voronoi_volume_A3": 13.5}, "nearest_atom_to_that_site_now_A": 2.46, "Na_to_that_A": 2.46, "over_the_lowest_form_eV": {"r²SCAN": 0.07}}], "lowest_form_over_the_lowest_state_of_Na_here_eV": {"r²SCAN": 2.37, "PBEsol": 2.56, "RPBE": 2.19}, "main_hops": [{"hop": 1, "between_forms": ["B", "B"], "atoms_that_move_A": [["Na", 2.23]], "Na_at_the_top": {"neighbours_A": {"Ru": [2.45, 2.48, 2.49, 2.57, 2.92, 2.92, 2.92, 2.92]}, "next_atom_beyond_those_A": 3.49, "Voronoi_volume_A3": 17.6, "Bader_charge_e": 0.74}, "top_over_its_two_ends_eV": {"r²SCAN": [0.42, 0.42]}, "top_over_the_lowest_form_eV": {"r²SCAN": 0.49}}, {"hop": 2, "between_forms": ["B", "B"], "atoms_that_move_A": [["Ru", 2.83]], "Ru_at_the_top": {"neighbours_A": {"Ru": [2.36, 2.47, 2.47, 2.81, 2.82, 2.82, 2.82], "Na": [2.54]}, "next_atom_beyond_those_A": 3.47, "Voronoi_volume_A3": 16.8, "Bader_charge_e": 0.01}, "top_over_its_two_ends_eV": {"r²SCAN": [2.17, 2.17]}, "top_over_the_lowest_form_eV": {"r²SCAN": 2.24}}, {"hop": 3, "between_forms": ["B", "one that isn't listed"], "atoms_that_move_A": [["Ru", 2.61]], "Ru_at_the_top": {"neighbours_A": {"Ru": [2.4, 2.44, 2.44, 2.53, 2.8, 2.8, 2.83, 2.83]}, "next_atom_beyond_those_A": 3.41, "Voronoi_volume_A3": 16.7, "Bader_charge_e": 0.04}, "top_over_the_lowest_form_eV": {"r²SCAN": 2.25}}], "lowest_route_in_any_direction": {"hops_in_a_repeat": 5, "repeat_A": 2.7, "highest_hop": 3, "migration_barrier_eV": {"r²SCAN": 2.25, "PBEsol": 2.35, "RPBE": 2.1}}}, {"defect": "Na as an interstitial, or on a site beside an interstitial Ru atom", "not_calculated": "The learned potential put this defect's forms, and any routes that it found, over 1 eV above another's."}], "at_the_boundary": [{"defect": "Na on a site", "searched": {"PET-MAD": {"starts": 35, "forms": 19}, "r²SCAN": {"forms": 1}}, "forms": [{"form": "A", "Na": {"height_A": 0.64, "neighbours_A": {"Ru": [2.74, 2.8, 2.8, 2.91, 2.91, 2.91, 2.91, 2.98, 2.98, 3.0, 3.0, 3.28, 3.35, 3.37, 3.47, 3.48, 3.48]}, "next_atom_beyond_those_A": 4.28, "Voronoi_volume_A3": 17.7, "from_the_nearest_Ru_site_A": 0.38, "Bader_charge_e": 0.76}, "over_the_lowest_form_eV": {"r²SCAN": 0.0}}], "lowest_form_over_the_lowest_state_of_Na_here_eV": {"r²SCAN": 0.0, "PBEsol": 0.0, "RPBE": 0.0}}, {"defect": "Na in place of Ru, with one Ru vacancy", "searched": {"PET-MAD": {"starts": 292, "forms": 256, "paths": 760}, "r²SCAN": {"forms": 42, "paths": 29, "further_tops_looked_at": 19}}, "forms": [{"form": "A", "Na": {"height_A": 0.7, "neighbours_A": {"Ru": [2.81, 2.88, 2.88, 2.9, 2.92, 2.93, 2.99, 2.99, 3.12, 3.15, 3.32, 3.43, 3.46, 3.46, 3.66, 3.66]}, "next_atom_beyond_those_A": 4.16, "Voronoi_volume_A3": 19.6, "from_the_nearest_Ru_site_A": 0.71, "Bader_charge_e": 0.77}, "emptiest_Ru_site_before_it_was_emptied": {"height_A": 0.61, "neighbours_A": {"Ru": [2.38, 2.41, 2.55, 2.62, 2.62, 2.65, 2.65, 2.69, 2.91, 3.07, 3.07]}, "next_atom_beyond_those_A": 3.51, "Voronoi_volume_A3": 14.0}, "nearest_atom_to_that_site_now_A": 1.75, "Na_to_that_A": 1.75, "over_the_lowest_form_eV": {"r²SCAN": 0.0}}, {"form": "B", "Na": {"height_A": 1.88, "neighbours_A": {"Ru": [2.79, 2.88, 2.88, 2.92, 2.94, 2.94, 3.0, 3.0, 3.08, 3.11, 3.35, 3.42, 3.42, 3.49]}, "next_atom_beyond_those_A": 3.68, "Voronoi_volume_A3": 19.5, "from_the_nearest_Ru_site_A": 0.88, "Bader_charge_e": 0.77}, "emptiest_Ru_site_before_it_was_emptied": {"height_A": 1.77, "neighbours_A": {"Ru": [2.38, 2.56, 2.58, 2.58, 2.59, 2.6, 2.66, 2.66, 2.75, 2.75, 2.88]}, "next_atom_beyond_those_A": 3.57, "Voronoi_volume_A3": 13.3}, "nearest_atom_to_that_site_now_A": 1.8, "Na_to_that_A": 1.8, "host_atoms_well_off_their_sites": 2, "over_the_lowest_form_eV": {"r²SCAN": 0.07}}, {"form": "C", "Na": {"height_A": 2.95, "neighbours_A": {"Ru": [2.43, 2.56, 2.64, 2.69, 2.75, 2.82, 2.86, 2.89, 2.99, 3.09]}, "next_atom_beyond_those_A": 3.35, "Voronoi_volume_A3": 16.5, "from_the_nearest_Ru_site_A": 0.32, "Bader_charge_e": 0.73}, "emptiest_Ru_site_before_it_was_emptied": {"height_A": 1.77, "neighbours_A": {"Ru": [2.38, 2.56, 2.58, 2.58, 2.59, 2.6, 2.66, 2.66, 2.75, 2.75, 2.88]}, "next_atom_beyond_those_A": 3.57, "Voronoi_volume_A3": 13.3}, "nearest_atom_to_that_site_now_A": 2.09, "Na_to_that_A": 2.27, "over_the_lowest_form_eV": {"r²SCAN": 1.71}}, {"form": "D", "Na": {"height_A": 1.96, "neighbours_A": {"Ru": [2.61, 2.66, 2.74, 2.81, 2.84, 2.88, 2.88, 2.91, 2.95, 2.98, 3.03, 3.26]}, "next_atom_beyond_those_A": 3.64, "Voronoi_volume_A3": 16.7, "from_the_nearest_Ru_site_A": 0.53, "Bader_charge_e": 0.74}, "emptiest_Ru_site_before_it_was_emptied": {"height_A": 1.77, "neighbours_A": {"Ru": [2.38, 2.56, 2.58, 2.58, 2.59, 2.6, 2.66, 2.66, 2.75, 2.75, 2.88]}, "next_atom_beyond_those_A": 3.57, "Voronoi_volume_A3": 13.3}, "nearest_atom_to_that_site_now_A": 1.66, "Na_to_that_A": 4.04, "host_atoms_well_off_their_sites": 3, "over_the_lowest_form_eV": {"r²SCAN": 1.82}}, {"form": "E", "Na": {"height_A": 1.96, "neighbours_A": {"Ru": [2.61, 2.65, 2.75, 2.79, 2.82, 3.1, 3.19, 3.22]}, "next_atom_beyond_those_A": 3.3, "Voronoi_volume_A3": 20.2, "from_the_nearest_Ru_site_A": 0.81, "Bader_charge_e": 0.76}, "emptiest_Ru_site_before_it_was_emptied": {"height_A": 2.07, "neighbours_A": {"Ru": [2.59, 2.61, 2.61, 2.64, 2.64, 2.67, 2.67, 2.69, 2.7, 2.76, 2.79, 2.88]}, "next_atom_beyond_those_A": 3.79, "Voronoi_volume_A3": 13.6}, "nearest_atom_to_that_site_now_A": 1.99, "Na_to_that_A": 1.99, "host_atoms_well_off_their_sites": 2, "over_the_lowest_form_eV": {"r²SCAN": 2.05}}, {"form": "F", "Na": {"height_A": 0.62, "neighbours_A": {"Ru": [2.7, 2.7, 2.71, 2.71, 2.73, 2.73, 2.75, 2.77, 2.78, 2.8, 2.83]}, "next_atom_beyond_those_A": 3.51, "Voronoi_volume_A3": 15.5, "from_the_nearest_Ru_site_A": 0.07, "Bader_charge_e": 0.73}, "emptiest_Ru_site_before_it_was_emptied": {"height_A": 1.77, "neighbours_A": {"Ru": [2.38, 2.56, 2.58, 2.58, 2.59, 2.6, 2.66, 2.66, 2.75, 2.75, 2.88]}, "next_atom_beyond_those_A": 3.57, "Voronoi_volume_A3": 13.3}, "nearest_atom_to_that_site_now_A": 2.1, "Na_to_that_A": 2.81, "over_the_lowest_form_eV": {"r²SCAN": 2.35}}, {"form": "G", "Na": {"height_A": 3.14, "neighbours_A": {"Ru": [2.52, 2.57, 2.62, 2.66, 2.74, 2.77, 2.88, 2.89, 2.92, 2.92]}, "next_atom_beyond_those_A": 3.5, "Voronoi_volume_A3": 16.9, "from_the_nearest_Ru_site_A": 0.32, "Bader_charge_e": 0.73}, "emptiest_Ru_site_before_it_was_emptied": {"height_A": 3.3, "neighbours_A": {"Ru": [2.59, 2.64, 2.64, 2.64, 2.64, 2.67, 2.67, 2.69, 2.69, 2.74, 2.76, 2.76]}, "next_atom_beyond_those_A": 3.63, "Voronoi_volume_A3": 13.6}, "nearest_atom_to_that_site_now_A": 2.32, "Na_to_that_A": 2.32, "host_atoms_well_off_their_sites": 2, "over_the_lowest_form_eV": {"r²SCAN": 2.85}}, {"form": "H", "Na": {"height_A": 1.82, "neighbours_A": {"Ru": [2.38, 2.51, 2.51, 2.65, 2.65, 2.67, 2.67, 2.72]}, "next_atom_beyond_those_A": 3.17, "Voronoi_volume_A3": 15.1, "from_the_nearest_Ru_site_A": 0.06, "Bader_charge_e": 0.71}, "emptiest_Ru_site_before_it_was_emptied": {"height_A": 2.34, "neighbours_A": {"Ru": [2.6, 2.61, 2.61, 2.65, 2.66, 2.66, 2.69, 2.71, 2.71, 2.73, 2.84]}, "next_atom_beyond_those_A": 3.4, "Voronoi_volume_A3": 14.2}, "nearest_atom_to_that_site_now_A": 1.49, "Na_to_that_A": 4.68, "host_atoms_well_off_their_sites": 4, "over_the_lowest_form_eV": {"r²SCAN": 3.17}}], "main_hops": [{"hop": 1, "between_forms": ["E", "D"], "atoms_that_move_A": [["Ru", 1.66], ["Na", 1.53]], "Na_at_the_top": {"height_A": 1.92, "neighbours_A": {"Ru": [2.6, 2.64, 2.8, 2.82, 2.83, 2.93, 2.98, 3.01, 3.08, 3.12, 3.27]}, "next_atom_beyond_those_A": 3.44, "Voronoi_volume_A3": 18.2, "Bader_charge_e": 0.75}, "top_over_its_two_ends_eV": {"r²SCAN": [0.05, 0.28]}, "top_over_the_lowest_form_eV": {"r²SCAN": 2.1}}, {"hop": 2, "between_forms": ["one that isn't listed", "E"], "atoms_that_move_A": [["Ru", 2.5], ["Ru", 2.21]], "Ru_at_the_top": {"height_A": 2.07, "neighbours_A": {"Ru": [2.33, 2.47, 2.51, 2.56]}, "next_atom_beyond_those_A": 2.83, "Voronoi_volume_A3": 16.8, "Bader_charge_e": -0.04}, "top_over_the_lowest_form_eV": {"r²SCAN": 2.73}}, {"hop": 3, "between_forms": ["D", "D"], "atoms_that_move_A": [["Ru", 2.52], ["Ru", 2.52], ["Ru", 0.91], ["Ru", 0.91]], "Ru_at_the_top": {"height_A": 2.12, "neighbours_A": {"Ru": [2.41, 2.41, 2.5, 2.55, 2.63, 2.65, 2.76, 2.81]}, "next_atom_beyond_those_A": 3.15, "Voronoi_volume_A3": 15.0, "Bader_charge_e": -0.01}, "top_over_its_two_ends_eV": {"r²SCAN": [1.02, 1.02]}, "top_over_the_lowest_form_eV": {"r²SCAN": 2.84}}, {"hop": 4, "between_forms": ["H", "F"], "atoms_that_move_A": [["Na", 2.86], ["Ru", 1.61], ["Ru", 1.09]], "Na_at_the_top": {"height_A": 1.45, "neighbours_A": {"Ru": [2.36, 2.38, 2.5, 2.5]}, "next_atom_beyond_those_A": 2.77, "Voronoi_volume_A3": 15.7, "Bader_charge_e": 0.72}, "top_over_its_two_ends_eV": {"r²SCAN": [0.36, 1.18]}, "top_over_the_lowest_form_eV": {"r²SCAN": 3.53}}, {"hop": 5, "between_forms": ["one that isn't listed", "one that isn't listed"], "atoms_that_move_A": [["Ru", 2.59]], "Ru_at_the_top": {"height_A": 1.04, "neighbours_A": {"Ru": [2.44, 2.44, 2.49, 2.6, 2.63, 2.68, 2.68, 2.79]}, "next_atom_beyond_those_A": 3.41, "Voronoi_volume_A3": 16.1, "Bader_charge_e": 0.01, "moment_muB": 0.06}, "top_over_the_lowest_form_eV": {"r²SCAN": 3.67}}, {"hop": 6, "between_forms": ["G", "C"], "atoms_that_move_A": [["Ru", 2.78]], "Ru_at_the_top": {"height_A": 2.27, "neighbours_A": {"Ru": [2.42, 2.46, 2.55, 2.57, 2.71, 2.76], "Na": [2.49]}, "next_atom_beyond_those_A": 3.16, "Voronoi_volume_A3": 16.4, "Bader_charge_e": -0.08}, "top_over_its_two_ends_eV": {"r²SCAN": [0.86, 2.01]}, "top_over_the_lowest_form_eV": {"r²SCAN": 3.72}}], "lowest_route_along_[0001]": {"hops_in_a_repeat": 7, "repeat_A": {"[0001]": 4.26, "[4-510]": 0.0}, "highest_hop": 3, "migration_barrier_eV": {"r²SCAN": 2.84, "PBEsol": 3.01, "RPBE": 2.78}}, "lowest_route_along_[4-510]": {"hops_in_a_repeat": 33, "repeat_A": {"[0001]": 0.0, "[4-510]": 7.15}, "highest_hop": 6, "migration_barrier_eV": {"r²SCAN": 3.72, "PBEsol": 3.91, "RPBE": 3.58}}}, {"defect": "Na as an interstitial, or on a site beside an interstitial Ru atom", "searched": {"PET-MAD": {"starts": 209, "forms": 133, "paths": 1488}, "r²SCAN": {"forms": 17, "paths": 10, "further_tops_looked_at": 19}}, "forms": [{"form": "A", "Na": {"height_A": 0.59, "neighbours_A": {"Ru": [2.81, 2.84, 2.85, 2.95, 2.95, 2.95, 2.96, 3.01, 3.01, 3.03, 3.03, 3.14, 3.14, 3.44, 3.45, 3.47, 3.47, 3.53, 3.56]}, "next_atom_beyond_those_A": 4.5, "Voronoi_volume_A3": 18.2, "from_the_nearest_Ru_site_A": 0.44, "Bader_charge_e": 0.77}, "Ru_atom_farthest_off_a_site": {"height_A": 0.59, "neighbours_A": {"Ru": [2.26, 2.38, 2.38, 2.5, 2.51]}, "next_atom_beyond_those_A": 2.85, "Voronoi_volume_A3": 14.2, "from_the_nearest_Ru_site_A": 1.23}, "Na_to_that_A": 3.14, "host_atoms_well_off_their_sites": 2, "over_the_lowest_form_eV": {"r²SCAN": 0.0}}, {"form": "B", "Na": {"height_A": 1.93, "neighbours_A": {"Ru": [2.58, 2.6, 2.65, 2.69, 2.84, 2.9, 2.96, 2.98, 3.11, 3.22]}, "next_atom_beyond_those_A": 3.25, "Voronoi_volume_A3": 17.1, "from_the_nearest_Ru_site_A": 0.49, "Bader_charge_e": 0.75}, "Ru_atom_farthest_off_a_site": {"height_A": 0.44, "neighbours_A": {"Ru": [2.17, 2.5, 2.54, 2.57, 2.58, 2.61, 2.62, 2.69, 2.71]}, "next_atom_beyond_those_A": 3.41, "Voronoi_volume_A3": 13.6, "from_the_nearest_Ru_site_A": 1.44}, "Na_to_that_A": 3.41, "host_atoms_well_off_their_sites": 2, "over_the_lowest_form_eV": {"r²SCAN": 1.5}}, {"form": "C", "Na": {"height_A": 0.79, "neighbours_A": {"Ru": [2.6, 2.67, 2.71, 2.71, 2.77, 2.77, 2.78, 2.78, 2.86, 2.88, 2.95, 3.01, 3.29]}, "next_atom_beyond_those_A": 3.77, "Voronoi_volume_A3": 15.4, "from_the_nearest_Ru_site_A": 0.02, "Bader_charge_e": 0.74}, "Ru_atom_farthest_off_a_site": {"height_A": 0.54, "neighbours_A": {"Ru": [2.15, 2.44, 2.53, 2.57, 2.6, 2.6, 2.63, 2.63], "Na": [2.6]}, "next_atom_beyond_those_A": 3.41, "Voronoi_volume_A3": 12.9, "from_the_nearest_Ru_site_A": 1.56}, "Na_to_that_A": 2.6, "host_atoms_well_off_their_sites": 1, "over_the_lowest_form_eV": {"r²SCAN": 1.94}}, {"form": "D", "Na": {"height_A": 1.7, "neighbours_A": {"Ru": [2.22, 2.43, 2.54, 2.54, 2.56, 2.65, 2.7, 2.7, 2.85]}, "next_atom_beyond_those_A": 3.51, "Voronoi_volume_A3": 13.9, "from_the_nearest_Ru_site_A": 0.72, "Bader_charge_e": 0.7, "moment_muB": 0.0}, "Ru_atom_farthest_off_a_site": {"height_A": 0.5, "neighbours_A": {"Na": [2.22], "Ru": [2.42, 2.51, 2.57, 2.57, 2.61, 2.61, 2.61, 2.62]}, "next_atom_beyond_those_A": 3.43, "Voronoi_volume_A3": 13.1, "from_the_nearest_Ru_site_A": 1.51}, "Na_to_that_A": 2.22, "host_atoms_well_off_their_sites": 2, "over_the_lowest_form_eV": {"r²SCAN": 2.02}}, {"form": "E", "Na": {"height_A": 2.08, "neighbours_A": {"Ru": [2.55, 2.6, 2.62, 2.62, 2.65, 2.66, 2.72, 2.72, 2.72, 2.73, 2.87, 2.92]}, "next_atom_beyond_those_A": 3.59, "Voronoi_volume_A3": 13.8, "from_the_nearest_Ru_site_A": 0.17, "Bader_charge_e": 0.72}, "Ru_atom_farthest_off_a_site": {"height_A": 0.52, "neighbours_A": {"Ru": [2.14, 2.45, 2.55, 2.55, 2.63, 2.63, 2.63, 2.64], "Na": [2.6]}, "next_atom_beyond_those_A": 3.44, "Voronoi_volume_A3": 13.1, "from_the_nearest_Ru_site_A": 1.53}, "Na_to_that_A": 2.6, "host_atoms_well_off_their_sites": 1, "over_the_lowest_form_eV": {"r²SCAN": 2.51}}], "main_hops": [{"hop": 1, "between_forms": ["D", "B"], "atoms_that_move_A": [["Ru", 2.43], ["Na", 2.09]], "Na_at_the_top": {"height_A": 1.75, "neighbours_A": {"Ru": [2.29, 2.43, 2.5, 2.51, 2.59, 2.78, 2.78]}, "next_atom_beyond_those_A": 3.04, "Voronoi_volume_A3": 14.7, "Bader_charge_e": 0.71}, "top_over_its_two_ends_eV": {"r²SCAN": [0.81, 1.33]}, "top_over_the_lowest_form_eV": {"r²SCAN": 2.83}}, {"hop": 2, "between_forms": ["E", "C"], "atoms_that_move_A": [["Na", 2.84], ["Ru", 2.53], ["Ru", 2.52]], "Na_at_the_top": {"height_A": 1.33, "neighbours_A": {"Ru": [2.38, 2.44, 2.47, 2.47, 2.48]}, "next_atom_beyond_those_A": 2.82, "Voronoi_volume_A3": 14.2, "Bader_charge_e": 0.71}, "top_over_its_two_ends_eV": {"r²SCAN": [2.31, 2.88]}, "top_over_the_lowest_form_eV": {"r²SCAN": 4.82}}], "lowest_route_along_[0001]": {"hops_in_a_repeat": 4, "repeat_A": {"[0001]": 4.26, "[4-510]": 0.0}, "highest_hop": 1, "migration_barrier_eV": {"r²SCAN": 2.83, "PBEsol": 2.72, "RPBE": 2.74}}, "lowest_route_along_[4-510]": {"hops_in_a_repeat": 6, "repeat_A": {"[0001]": 0.0, "[4-510]": 7.15}, "highest_hop": 2, "migration_barrier_eV": {"r²SCAN": 4.82, "PBEsol": 4.81, "RPBE": 4.61}}}], "result": {"in the perfect crystal": {"carried_in_r²SCAN_by": "Na in place of Ru, with one Ru vacancy", "activation_energy_eV": {"r²SCAN": 4.62, "PBEsol": 4.91, "RPBE": 4.29}}, "along [0001]": {"carried_in_r²SCAN_by": "Na as an interstitial, or on a site beside an interstitial Ru atom", "activation_energy_eV": {"r²SCAN": 3.82, "PBEsol": 3.87, "RPBE": 3.68}}, "along [4-510]": {"carried_in_r²SCAN_by": "Na in place of Ru, with one Ru vacancy", "activation_energy_eV": {"r²SCAN": 4.76, "PBEsol": 4.97, "RPBE": 4.49}}, "segregation_energy_eV_negative_if_bound": {"r²SCAN": -2.32, "PBEsol": -2.31, "RPBE": -2.23}, "easiest_top_over_the_lowest_state_in_the_perfect_crystal_eV": {"r²SCAN": 1.5, "PBEsol": 1.56, "RPBE": 1.45}, "easiest_direction_less_the_perfect_crystal_eV": {"r²SCAN": -0.8, "PBEsol": -1.04, "RPBE": -0.61}, "agreement": "The methods agree on the sign. In r²SCAN, PBEsol and RPBE the activation energy is lower along the boundary. They span 0.43 eV, or 41% of the largest.", "with_the_segregation_energy_counted": {"about": "That difference plus the segregation energy is the change in the activation energy of the flux of Na, while it's dilute and in equilibrium with the perfect crystal. A strongly bound one soon fills its sites, and then gains less.", "easiest_direction_less_the_perfect_crystal_eV": {"r²SCAN": -3.12, "PBEsol": -3.35, "RPBE": -2.84}, "agreement": "The methods agree on the sign. In r²SCAN, PBEsol and RPBE that flux has a lower activation energy along the boundary. They span 0.51 eV, or 15% of the largest."}, "log10_rates": {"about": "The common logarithm of (kT/h) exp(−E/kT), per second, with that activation energy as E. The prefactor is assumed, and entropies and correlation are left out, so it may be off by a few powers of ten.", "at_100_C": {"easiest direction": {"r²SCAN": -38.7, "PBEsol": -39.4, "RPBE": -36.8, "spread": 2.6}, "perfect crystal": {"r²SCAN": -49.5, "PBEsol": -53.4, "RPBE": -45.1, "spread": 8.3}}, "at_400_C": {"easiest direction": {"r²SCAN": -15.5, "PBEsol": -15.8, "RPBE": -14.4, "spread": 1.4}, "perfect crystal": {"r²SCAN": -21.4, "PBEsol": -23.6, "RPBE": -19.0, "spread": 4.6}}}}, "structures": {"of": "Na as an interstitial, or on a site beside an interstitial Ru atom, at the boundary, relaxed in r²SCAN", "cell_A": [[4.2623, 7.1544, 0.0], [-4.2623, 7.1544, 0.0], [0.0, 0.0, 24.4834]], "boundary_at_z_A": 12.24, "symbols": "Ru Ru Ru Ru Ru Ru Ru Ru Ru Ru Ru Ru Ru Ru Ru Ru Ru Ru Ru Ru Ru Ru Ru Ru Ru Ru Ru Ru Ru Ru Ru Ru Ru Ru Ru Ru Ru Ru Ru Ru Ru Ru Ru Ru Ru Ru Ru Ru Ru Ru Ru Ru Ru Ru Ru Ru Ru Ru Ru Ru Ru Ru Ru Ru Ru Ru Ru Ru Ru Ru Ru Ru Ru Ru Ru Ru Ru Ru Ru Ru Ru Ru Ru Ru Ru Ru Ru Ru Ru Ru Ru Ru Ru Ru Ru Ru Ru Ru Ru Ru Ru Ru Ru Ru Ru Ru Ru Ru Na", "lowest_form_A": [[1.07, 2.71, 0.56], [3.2, 4.31, 0.59], [1.07, 0.13, 0.99], [3.2, 1.68, 1.77], [1.07, 2.33, 22.51], [3.2, 6.45, 23.43], [1.07, 4.99, 23.68], [3.2, 1.66, 23.88], [1.07, 9.87, 0.56], [3.2, 11.46, 0.59], [1.07, 7.28, 0.99], [3.2, 8.84, 1.77], [1.07, 9.48, 22.51], [3.2, 13.6, 23.43], [1.07, 12.14, 23.68], [3.2, 8.81, 23.88], [1.07, 4.82, 2.04], [3.2, 6.3, 2.31], [1.07, 2.25, 3.1], [3.2, 3.8, 3.26], [1.07, 6.86, 3.79], [3.2, 1.22, 4.24], [1.07, 4.32, 4.72], [3.2, 5.85, 4.98], [1.07, 1.75, 5.66], [3.2, 3.28, 5.91], [1.07, 6.37, 6.46], [3.2, 0.73, 6.83], [1.07, 3.82, 7.37], [3.2, 5.35, 7.62], [1.07, 1.26, 8.25], [3.2, 2.79, 8.59], [1.04, 5.88, 9.07], [3.2, 0.23, 9.44], [1.07, 3.31, 10.02], [3.2, 4.82, 10.2], [0.97, 0.8, 10.82], [3.2, 2.29, 11.27], [1.12, 5.39, 11.59], [3.2, 4.41, 12.83], [1.05, 2.81, 12.83], [6.33, 7.3, 12.83], [1.13, 5.4, 14.06], [3.2, 2.31, 14.39], [0.97, 0.83, 14.83], [3.2, 4.86, 15.46], [1.07, 3.35, 15.64], [3.2, 0.27, 16.21], [1.04, 5.93, 16.58], [3.2, 2.84, 17.07], [1.07, 1.31, 17.39], [3.2, 5.41, 18.04], [1.07, 3.88, 18.29], [3.2, 0.79, 18.82], [1.07, 6.43, 19.22], [3.2, 3.36, 19.75], [1.07, 1.82, 19.97], [3.2, 5.9, 20.68], [1.07, 4.38, 20.96], [3.2, 1.3, 21.38], [1.07, 6.95, 21.83], [3.2, 3.89, 22.42], [1.07, 11.98, 2.04], [3.2, 13.46, 2.31], [1.07, 9.4, 3.1], [3.2, 10.95, 3.26], [1.07, 14.02, 3.79], [3.2, 8.38, 4.24], [1.06, 11.47, 4.72], [3.2, 13.0, 4.98], [1.06, 8.91, 5.66], [3.2, 10.44, 5.91], [1.07, 13.52, 6.46], [3.2, 7.89, 6.82], [1.06, 10.97, 7.37], [3.2, 12.5, 7.62], [1.06, 8.42, 8.26], [3.2, 9.95, 8.59], [1.09, 13.04, 9.07], [3.2, 7.36, 9.38], [1.06, 10.46, 10.02], [3.2, 11.99, 10.22], [1.16, 7.95, 10.82], [3.2, 9.56, 11.24], [1.01, 12.54, 11.59], [3.2, 11.72, 12.83], [1.08, 9.96, 12.83], [4.32, 14.45, 12.83], [1.0, 12.56, 14.06], [3.2, 9.59, 14.42], [1.16, 7.99, 14.83], [3.2, 12.03, 15.44], [1.06, 10.5, 15.64], [3.2, 7.4, 16.27], [1.09, 13.08, 16.58], [3.2, 10.0, 17.07], [1.06, 8.46, 17.39], [3.2, 12.57, 18.05], [1.06, 11.03, 18.29], [3.2, 7.95, 18.83], [1.07, 13.58, 19.22], [3.2, 10.51, 19.75], [1.06, 8.98, 19.97], [3.2, 13.06, 20.68], [1.06, 11.54, 20.96], [3.2, 8.46, 21.39], [1.06, 14.11, 21.83], [3.2, 11.05, 22.42], [3.2, 7.22, 12.83]], "top_of_the_easiest_route_A": [[1.07, 2.71, 0.56], [3.2, 4.31, 0.59], [1.07, 0.13, 0.99], [3.2, 1.68, 1.77], [1.07, 2.33, 22.51], [3.2, 6.45, 23.43], [1.07, 4.99, 23.68], [3.2, 1.66, 23.88], [1.07, 9.87, 0.56], [3.2, 11.46, 0.59], [1.07, 7.28, 0.99], [3.2, 8.84, 1.77], [1.07, 9.48, 22.51], [3.2, 13.6, 23.43], [1.07, 12.14, 23.68], [3.2, 8.81, 23.88], [1.07, 4.82, 2.05], [3.2, 6.3, 2.32], [1.07, 2.24, 3.1], [3.2, 3.79, 3.27], [1.07, 6.85, 3.8], [3.2, 1.21, 4.25], [1.07, 4.3, 4.74], [3.2, 5.84, 5.0], [1.07, 1.74, 5.68], [3.2, 3.27, 5.94], [1.07, 6.35, 6.47], [3.2, 0.72, 6.81], [1.07, 3.79, 7.39], [3.2, 5.33, 7.64], [1.07, 1.23, 8.31], [3.2, 2.76, 8.59], [1.08, 5.86, 9.09], [3.19, 0.24, 9.41], [1.07, 3.25, 10.06], [3.2, 4.81, 10.24], [1.05, 0.76, 10.98], [3.19, 2.24, 11.32], [1.1, 5.3, 11.58], [3.15, 4.37, 12.82], [1.05, 2.77, 12.84], [3.15, 6.89, 12.2], [1.06, 5.57, 14.0], [3.26, 2.44, 14.46], [0.27, 0.48, 14.14], [3.15, 4.88, 15.45], [1.05, 3.31, 15.56], [3.27, 0.31, 16.35], [1.06, 5.89, 16.59], [3.16, 2.84, 17.07], [1.06, 1.32, 17.35], [3.19, 5.43, 18.03], [1.06, 3.89, 18.28], [3.2, 0.81, 18.83], [1.06, 6.43, 19.21], [3.2, 3.37, 19.74], [1.06, 1.83, 19.93], [3.2, 5.91, 20.68], [1.06, 4.39, 20.95], [3.19, 1.32, 21.38], [1.06, 6.96, 21.82], [3.19, 3.9, 22.42], [1.07, 11.97, 2.05], [3.2, 13.45, 2.31], [1.07, 9.39, 3.1], [3.2, 10.94, 3.27], [1.07, 14.0, 3.8], [3.2, 8.36, 4.25], [1.07, 11.45, 4.74], [3.2, 12.99, 5.0], [1.07, 8.9, 5.68], [3.2, 10.42, 5.94], [1.07, 13.5, 6.47], [3.2, 7.87, 6.84], [1.07, 10.95, 7.39], [3.2, 12.48, 7.63], [1.08, 8.38, 8.3], [3.2, 9.9, 8.58], [1.06, 13.02, 9.09], [3.2, 7.37, 9.48], [1.07, 10.44, 10.07], [3.19, 11.96, 10.23], [1.12, 7.94, 10.92], [3.2, 9.44, 11.31], [1.04, 12.51, 11.62], [3.2, 11.58, 12.81], [1.05, 9.97, 12.82], [3.34, 13.96, 11.81], [0.98, 12.46, 14.04], [3.08, 9.58, 14.39], [1.09, 7.91, 14.63], [3.2, 12.02, 15.44], [1.06, 10.52, 15.67], [3.15, 7.43, 16.22], [1.06, 13.11, 16.55], [3.2, 10.01, 17.07], [1.08, 8.48, 17.36], [3.18, 12.57, 18.03], [1.06, 11.05, 18.27], [3.2, 7.96, 18.82], [1.06, 13.59, 19.21], [3.19, 10.52, 19.73], [1.06, 8.99, 19.96], [3.19, 13.06, 20.68], [1.06, 11.54, 20.96], [3.2, 8.47, 21.37], [1.06, 14.11, 21.82], [3.2, 11.05, 22.42], [-1.52, 7.2, 13.99]]}, "notes_on_the_results": {"doubts": ["For Na in place of Ru, with one Ru vacancy, at the boundary: its highest hop along [0001] moves 4 atoms at once, by 6.9 Å in all, in a cell only 8.3 Å wide, so its barrier may depend on that width.", "For Na as an interstitial, or on a site beside an interstitial Ru atom, at the boundary: in this narrow cell it can travel through its periodic image, by a closed row of displaced atoms or by leaving a part of itself behind, which is no lone defect's route. Such forms, and the hops whose proposed paths do so, were set aside. ", "For Na as an interstitial, or on a site beside an interstitial Ru atom, at the boundary: its highest hop along [4-510] moves 3 atoms at once, by 7.9 Å in all, in a cell only 8.3 Å wide, so its barrier may depend on that width."]}, "run_times": ["search for forms and paths on the learned potential PET-MAD, 31 runs (95 to 109 atoms): 2 to 2,120 s each on 8 vCPUs (AMD EPYC, Intel Xeon).", "search for forms and paths on the learned potential PET-MAD, 3 runs (107 to 109 atoms): 1,923 to 3,503 s each on 16 vCPUs (AMD EPYC, Intel Xeon).", "force constants on the learned potential PET-MAD, from which DFT's optimiser starts, 24 runs (107 to 109 atoms): 26 to 203 s each on 8 vCPUs (AMD EPYC, Intel Xeon).", "r²SCAN relaxations of forms, paths and saddles in the DFT code, 33 runs (107 to 109 atoms): 9 to 239 s each on one H100.", "r²SCAN single point, with a search for lower electronic states, in the DFT code, 22 runs (107 to 109 atoms): 35 to 76 s each on one H100.", "PBEsol stresses of the perfect crystal, for its lattice, in the DFT code (2 atoms): 13 s on 16 vCPUs (AMD EPYC).", "PBEsol single point, with a search for lower electronic states, in the DFT code, 14 runs (95 to 109 atoms): 238 to 808 s each on 8 vCPUs (AMD EPYC, AMD EPYC 9755, Intel Xeon).", "RPBE stresses of the perfect crystal, for its lattice, in the DFT code (2 atoms): 13 s on 16 vCPUs (AMD EPYC).", "RPBE single point, with a search for lower electronic states, in the DFT code, 14 runs (95 to 109 atoms): 251 to 882 s each on 8 vCPUs (AMD EPYC, AMD EPYC 9755, Intel Xeon).", "r²SCAN single point, with a search for lower electronic states, in the DFT code (108 atoms): 37 s on one H200.", "r²SCAN relaxations of forms, paths and saddles in the DFT code, 9 runs (95 to 96 atoms): 257 to 1,494 s each on 8 vCPUs (AMD EPYC 9755).", "r²SCAN single point, with a search for lower electronic states, in the DFT code, 7 runs (95 to 96 atoms): 676 to 1,155 s each on 8 vCPUs (AMD EPYC, AMD EPYC 9755)."]}